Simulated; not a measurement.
{"formula": "CmZnPO", "space_group": "R-3m", "property": "band gap", "method": {"name": "HSE06, without phonons or spin–orbit coupling, but for the values that name the coupling", "program": "dft", "known_error": "We have no test on such magnets, and in our tests on four magnetic dioxides of actinides HSE06 missed the measured gap by 0.3 eV on average."}, "notes": ["Whether the gap is direct is judged in the zone of the magnetic cell, which is twice as large as the crystal's primitive cell and folds its bands.", "That is with the moments along c, and is only an estimate, since a magnet's band edges may be other states in the two methods.", "The remaining notes are on the crystal's structure and ground state.", "Nearly all the compounds of Cm from which the hull is built are copies of like elements' compounds, so a missing competing phase is likelier than usual.", "r²SCAN can choose the wrong magnetic order, or give one to a crystal that really has none."], "structure": {"cell": {"a": 3.945, "c": 30.802}, "sites": [["Cm", "6c", 0, 0, 0.1186], ["Zn", "6c", 0, 0, 0.3038], ["P", "6c", 0, 0, 0.3862], ["O", "6c", 0, 0, 0.1946]], "relaxed_in": "r²SCAN", "starting_structure": "a calculated one, made by putting other elements into a structure from the Materials Project or the Crystallography Open Database, with its cell estimated from like compounds, by learned potentials and a fit to DFT's volumes"}, "values": {"band_gap_eV": 1.85, "gap_type": "indirect", "least_direct_gap_eV": 1.9, "band_gap_with_spin_orbit_eV": 1.82}, "ground_state": {"method": "r²SCAN", "program": "dft", "energy_above_hull_meV_per_atom": 0, "band_gap_eV": 1.22, "band_gap_with_spin_orbit_eV": 1.19, "magnetic_order": "antiferromagnetic"}, "notes_on_the_results": {"notes": ["The gap with spin–orbit coupling is HSE06's, less the 0.03 eV that the coupling takes from the gap in r²SCAN on this structure."]}, "run_times": {"this_property": ["HSE06 single point with band energies (16 atoms, 30 k-points, bands at 7 k-points, spin-polarised): 6.5 min on 16 vCPUs (Intel Xeon)."]}}